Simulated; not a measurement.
{"formula": "MgPd6Ag2", "space_group": "P4_2/mnm", "property": "Bader charges", "method": {"name": "r²SCAN, with Bader's analysis of the density", "program": "our DFT code", "known_error": "In our tests on over 100 crystals, our DFT code's and VASP's mean charges of an element differed by 0.01 e in the median, and by about 0.3 e at most, in perchlorates, where our DFT code's match a calculation with all the electrons."}, "notes": ["Sites are numbered by element in the order of the structure's list, and are given only where an element's atoms differ by 0.05 e or more.", "A Bader charge is not an oxidation state: in a salt it's usually smaller, and in an alloy it also counts how the atoms share the space.", "Our own script averages the atoms' charges, and gives any maximum of the density on a bond between two like atoms of a non-metal or metalloid to those atoms.", "Electrons between the atoms, as in an electride, count as an atom's unless the density has a maximum there."], "values": {"mean_charges_e": {"Mg": 1.62, "Pd": -0.25, "Ag": -0.05}, "charges_of_unlike_sites_e": {"Pd1": -0.35, "Pd2": -0.21}, "mean_basin_volumes_Å3": {"Mg": 5.5, "Pd": 16.9, "Ag": 16.3}}, "structure": {"cell": {"a": 8.378, "c": 3.975}, "sites": [["Mg", "2a", 0, 0, 0], ["Pd", "4f", 0.3375, 0.3375, 0], ["Pd", "8i", 0.0029, 0.3334, 0], ["Ag", "4g", 0.3288, 0.6712, 0]], "relaxed_in": "r²SCAN", "starting_structure": "a calculated one from the Alexandria database"}, "ground_state": {"method": "r²SCAN", "program": "our DFT code", "energy_above_hull_meV_per_atom": 26, "magnetic_order": "none"}, "run_times": {"this_property": ["Our DFT code, r²SCAN single point with Bader charges (18 atoms, 350 k-points): 22 s on 16 vCPUs (Intel Xeon)."]}}